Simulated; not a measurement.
{"formula": "Mg2Au3Al5", "space_group": "Cmc2_1", "property": "plasma frequency and Fermi velocity", "method": {"name": "r²SCAN", "program": "The DFT code and BoltzTraP2 26.3.1", "known_error": "In our tests on 28 metals, its plasma frequencies missed the measured ones by 13% in the median and were mostly too high, most of all in the magnets Fe and FeSn, at 1.7 and 2.6 times the measured."}, "notes": ["BoltzTraP2 interpolated the bands from 307 irreducible k-points. The sums over the Fermi surface are at 300 K, without spin–orbit coupling. The plasma frequency is Drude's, unscreened. All electrons are taken to have one mean free path λ, which isn't calculated. Correlations that make electrons heavier are left out."], "structure": {"cell": {"a": 4.103, "b": 24.182, "c": 7.2}, "sites": [["Mg", "4a", 0, 0.0232, 0], ["Mg", "4a", 0, 0.3208, 0.1166], ["Au", "4a", 0, 0.1145, 0.7804], ["Au", "4a", 0, 0.2662, 0.6292], ["Au", "4a", 0, 0.4567, 0.7758], ["Al", "4a", 0, 0.0986, 0.4019], ["Al", "4a", 0, 0.2047, 0.323], ["Al", "4a", 0, 0.2094, 0.9309], ["Al", "4a", 0, 0.3757, 0.5304], ["Al", "4a", 0, 0.4435, 0.1494]], "relaxed_in": "r²SCAN", "starting_structure": "a calculated one from the Alexandria database"}, "values": {"plasma_frequency_eV": 4.32, "rms_fermi_velocity_1e5_m_per_s": 7.1, "resistivity_times_mean_free_path_1e-16_ohm_m2": 20.2, "lowest_plasma_frequency_eV": 2.74, "highest_plasma_frequency_eV": 5.7, "resistivity_times_mean_free_path_along_best_axis_1e-16_ohm_m2": 12.5, "resistivity_times_mean_free_path_along_worst_axis_1e-16_ohm_m2": 44.6}, "ground_state": {"method": "r²SCAN", "program": "dft", "energy_above_hull_meV_per_atom": 75, "magnetic_order": "none"}, "notes_on_the_results": {"notes": ["The plasma frequency is 5.70 eV along a, 4.00 along c and 2.74 along b, with a root mean square of 4.32. On their own k-mesh, these sums have 0.25 states per eV and atom at the Fermi level.", "The resistivity times λ is 12.5 × 10⁻¹⁶ Ω m² along a, 21.7 along c and 44.6 along b, with a harmonic mean of 20.2."]}, "run_times": {"this_property": ["r²SCAN single point with band energies, 5 runs (20 atoms, 120 k-points): from 21 s (bands at 156 k-points) to 2.1 min (bands at 320 k-points) on 16 vCPUs, summing to 4.7 min.", "BoltzTraP2, band interpolation and Boltzmann transport, 3 runs (20 atoms, 10 bands): from 4 s (62 irreducible k-points) to 6 s (307 irreducible k-points) on 4 vCPUs (AMD EPYC), summing to 16 s.", "Together these used 77 vCPU-minutes."]}}